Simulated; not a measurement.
{"formula": "Sc4Rh2Cu", "space_group": "R-3m", "property": "optical response and colour of a metal", "method": {"name": "r²SCAN", "program": "dft", "known_error": "In our tests on 21 metals, its reflectance near 633 nm missed the measured one by 4 percentage points in the median, but by 19 to 28 in copper, TiN and AuAl₂, and in an earlier test by 38 in VN."}, "notes": ["The spectrum is that of independent particles, without local fields or spin–orbit coupling. The free electrons' damping isn't calculated, but taken as 0.1 eV. The transitions between bands are smeared by 0.1 eV, and their lifetimes, which would smooth peaks and dips, are left out.", "A reflectance is a flat surface's at normal incidence, and the colour is that of its mirror reflection in daylight. They and ε are means over polarisations. The film is free-standing and has that mean ε, and the sunlight is AM1.5G. The sphere is far smaller than the wavelength, and a value for a range is a mean over photon energy. The dip is the lowest clear local minimum from 390 to 750 nm, and its place is only rough.", "The lowest plasmon is taken as the first energy at which ε₁ rises through zero with an ε₂ under 2, or under 5 if that zero is sharp. The strongest peak of energy loss can lie far higher. Over 8 eV ε₁ often grazes zero, so the plasmon can be many eV wide, and another zero could have counted. Its energy hasn't been tested against measurement."], "structure": {"cell": {"a": 4.529, "c": 22.046}, "sites": [["Sc", "6c", 0, 0, 0.1276], ["Sc", "6c", 0, 0, 0.3785], ["Rh", "6c", 0, 0, 0.253], ["Cu", "3a", 0, 0, 0]], "relaxed_in": "r²SCAN", "starting_structure": "a calculated one from the Alexandria database"}, "values": {"unscreened_plasma_energy_of_free_electrons_eV": 4.05, "least_unscreened_plasma_energy_over_polarisations_eV": 3.87, "polarisation_of_plasmon_and_onset": "none, as they are those of the mean ε", "lowest_plasmon_eV": 12.25, "interband_onset_eV": null, "reflectance_percent": {"450 nm": 36, "550 nm": 43, "633 nm": 55, "650 nm": 57}, "permittivity_at_633_nm": {"ε1": -4.5, "ε2": 13}, "dip_in_reflectance": {"wavelength_nm": 440, "reflectance_percent": 36}, "interband_ε2": {"0.5 eV": 38, "0.75 eV": 34, "1 eV": 24, "1.25 eV": 25, "1.5 eV": 21, "2 eV": 12, "3 eV": 10, "5 eV": 10}, "plasmonic_quality_−ε1/ε2_at_633_nm": 0.33, "colour_CIELAB": {"L*": 73, "a*": 4, "b*": 9, "C*": 10}, "sunlight_absorbed_by_an_opaque_piece_percent": 46, "daylight_through_a_10_nm_film_percent": 37, "width_of_hyperbolic_range_eV": 0.0, "absorption_of_a_small_sphere_in_water_um2_per_um3": {"400 to 700 nm": 19, "700 to 1350 nm": 6.2}, "mean_interband_ε2_from_800_to_2500_nm": 28}, "ground_state": {"method": "r²SCAN", "program": "dft", "energy_above_hull_meV_per_atom": 42, "magnetic_order": "none"}, "notes_on_the_results": {"notes": ["The free electrons' plasma energy is 4.05 eV (4.1 across c and 3.9 along c). The mean ε₁ first rises through zero at 2.21 eV, but with an ε₂ of 11 that is too damped to count as a plasmon. The lowest zero that is sharp, or has little loss, is the plasmon at 12.25 eV.", "Up to 8 eV, the mean ε₂ of the transitions between bands has a local peak of 13 at 3.6 eV. It is already over 1 at 0.3 eV, the lowest energy that is looked at, so no onset is given. A clear window, in which it stays under 1 just above the plasmon, is looked for only where the plasmon lies under 5 eV.", "At 633 nm, depending on the polarisation, it reflects 54% across c and 57% along c, a contrast of 2 points by the unrounded values.", "The absorption of a small sphere of it in water has no strong, clear peak between 0.5 and 5 eV, but rises to 48 μm² per μm³ by 5 eV. The sphere's plasmon needs ε₁ near −3.5 and a small ε₂.", "From 4.65 eV to 4.85 eV, ε₁ is negative for one polarisation and positive for another, and that is the widest of several such stretches. But to count as hyperbolic it has to be larger in size than ε₂ in both, and no such range is 0.05 eV wide. Within that stretch it comes nearest at 4.72 eV, where ε is −0.73 + 9.8i across c and 0.44 + 9.7i along c."]}, "run_times": {"this_property": ["r²SCAN single point with independent-particle optics (7 atoms, 500 k-points, 119 bands, k·p interpolation between the k-points): 64 s on 4 vCPUs (AMD EPYC)."]}}